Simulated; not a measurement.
{"formula": "Cu2In2TeS3", "space_group": "C2", "property": "point defect", "of": {"defect": "Cu vacancy"}, "method": {"name": "DD-RSH-CAM supercell at one k-point, with the atoms held where r²SCAN left them after a search in PBEsol, and corrected for its size", "program": "VASP 6.6.1, with our DFT code for the band gap and the permittivities, our DFT code for the step to the valence-band top, and pydefect 0.10.1 for the correction", "known_error": "This sort of defect wasn't checked systematically, but donors' levels deeper than 0.1 eV were 0.4 eV from measured ones on average, and anion vacancies' 0.2 eV. Any check of this hybrid's levels against measurement, here or in the notes, used r²SCAN's step from the supercell's highest filled level to the valence-band top. None was repeated with the hybrid's own step, which is used here. That step is calculated in our DFT code, and is taken to be the same in VASP."}, "notes": ["Those differ slightly, which adds to the error of any difference between the runs, and can by itself fail a check.", "A shallow level's depth isn't the hybrid's own, since the model takes its mass and permittivity from the study in r²SCAN.", "The remaining notes are on the crystal's structure and ground state.", "r²SCAN puts Cu's and Ag's filled d levels too high, so such a compound's gap is typically 0.6 to 1.1 eV too narrow, and can close."], "caution": "Some of these results are doubtful; see the notes after them.", "values": {"host_band_gap_eV": 1.33, "stable_charges": null, "transition_levels": [{"charges": "0/-1", "above_valence_band_eV": 0.04, "below_conduction_band_eV": 1.29, "kind": "shallow acceptor"}]}, "structure": {"cell": {"a": 12.778, "b": 5.715, "c": 5.678, "beta": 116.22}, "sites": [["Cu", "4c", 0.1382, 0, 0.415], ["In", "4c", 0.1297, 0.4597, 0.8648], ["Te", "2a", 0, 0.7695, 0], ["S", "2b", 0, 0.1974, 0.5], ["S", "4c", 0.2498, 0.7282, 0.7255]], "relaxed_in": "r²SCAN", "starting_structure": "a calculated one from the Open Quantum Materials Database"}, "ground_state": {"method": "r²SCAN", "program": "our DFT code", "energy_above_hull_meV_per_atom": 29, "magnetic_order": "none"}, "notes_on_the_results": {"notes": ["Charges from +1 to −1 were calculated, in a supercell of 48 atoms whose images lie 10.7 Å apart. There, at one mean-value k-point, away from Γ, VASP relaxed six defect structures with PBEsol, and then, with r²SCAN, the best at each charge that the defect held. A relaxation stops, often at its first step in the second functional, once it is predicted to gain under 4 meV more in the first or 8 meV in the second, and that gain is counted. One that runs out of steps may have up to 50 meV left. The size correction (after Kumagai and Oba) uses a static permittivity of 11.4 to 12.5 by axis, from our DFT code's perturbation theory with r²SCAN. That functional gives this crystal a direct gap of only 0.34 eV, so the permittivity is a rough one, from a coarse k-mesh that avoids the points of high symmetry.", "VASP then ran DD-RSH-CAM on two of the defect's structures and on the perfect cell, with the atoms held. Those are the states that were stable in r²SCAN or might become so, and the hybrid hasn't tested any other charge. The valence-band top is the perfect cell's highest level, moved by DD-RSH-CAM's own step from its k-point to the true top, and the gap of 1.3 eV is DD-RSH-CAM's by our DFT code. These values leave out spin–orbit coupling, which narrows the ground state's gap by 0.02 eV. The step from the perfect cell's highest filled level to the valence-band top is 0.24 eV, by two DD-RSH-CAM runs in our DFT code on r²SCAN's structures: the perfect supercell at its one k-point, and the crystal's own cell on a k-mesh. Having only one k-point shifts that level, usually downwards through the exact exchange, and counting the step from it cancels that error. DD-RSH-CAM's share of exact exchange falls from 100% at short range to 10% at long range, which is the inverse of the crystal's electronic permittivity, and is half way between at 0.4 Å. In our tests DD-RSH-CAM gives Cu₂O its measured gap, but makes those of CuCl, CuBr and CuI 0.5 to 0.8 eV too wide.", "The level (0/−1) is shallow: no deeper state of its hole was found, and a hydrogen-like model with a calculated band mass of 0.48 free-electron masses binds it by roughly 0.045 eV.", "Counting from the valence-band top, the study from r²SCAN's energies, in HSE06's gap of 1.0 eV, has (0/−1) shallow, about 0.045 eV from the valence-band top by a hydrogen-like model.", "At a charge of −1, its 3 nearest S (at first 2.32 Å away) move about 0.05 Å outwards, and its nearest Te (at first 2.59 Å away) moves about 0.2 Å inwards.", "In DD-RSH-CAM some of the charge is in a band at a charge of 0, so that state is left out.", "These further numbers aren't settled. A state at a charge of 0 isn't counted, since some of the charge is in a band. If it is counted, then by DD-RSH-CAM's own states, at 0 and −1, (0/−1) lies 0.08 eV above the valence-band top. The energy of so spread a hole depends on the cell. At its one k-point, the perfect crystal's highest filled level lies 0.24 eV below the valence-band top, and the hole gains up to 0.18 eV by exchange with itself.", "This study doesn't settle the stable charges, so no value is given for them."]}, "run_times": {"this_property": ["Our DFT code, r²SCAN DFPT permittivity and Born charges with their ground state (8 atoms, 200 k-points, 9×9×9 k-mesh for the density and further k-points of its own for the field's response): 3.0 min on 16 vCPUs (AMD EPYC).", "Our DFT code, RPA@r²SCAN dielectric matrix at one q-point with its ground state (8 atoms, 4 k-points, 776 empty bands, 150 eV screening cutoff): 14 s on 16 vCPUs (AMD EPYC).", "Our DFT code, DD-RSH-CAM single point (8 atoms, 75 k-points): 91 s on 16 vCPUs (AMD EPYC).", "Our DFT code, r²SCAN single point (8 atoms, 48 k-points): 7 s on 4 vCPUs (Intel Xeon 6975P-C).", "Our DFT code, HSE06 single point (8 atoms, 75 k-points): 71 s on 16 vCPUs (AMD EPYC).", "Our DFT code, r²SCAN single point with band energies (8 atoms, 5×5×5 k-mesh, bands at 4 k-points): 12 s on 4 vCPUs (AMD EPYC).", "Our DFT code, r²SCAN DFPT permittivity and Born charges with their ground state (8 atoms, 48 k-points): 5.6 min on 4 vCPUs (Intel Xeon 6975P-C).", "Our DFT code, r²SCAN DFPT Γ-point phonons with their ground state (8 atoms, 48 k-points): 58 min on 4 vCPUs (Intel Xeon 6975P-C).", "pydefect, finite-size charge corrections, 6 runs: 2 to 3 s each on 4 vCPUs, summing to 14 s.", "Our DFT code, DD-RSH-CAM single point of the perfect supercell for the step to the valence-band top (48 atoms, 1 k-point): 15 s on 16 vCPUs (Intel Xeon).", "Our DFT code, DD-RSH-CAM single point with band edges for the step to the valence-band top (8 atoms, 125 k-points): 19 s on 16 vCPUs (Intel Xeon).", "Its runs, timed or not, include those on the perfect crystal, and the semilocal search for the defect's structures."]}}